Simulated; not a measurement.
{"formula": "Sc2RhAu", "space_group": "P4/mmm", "property": "optical response and colour of a metal", "method": {"name": "r²SCAN", "program": "dft", "known_error": "In our tests on 21 metals, its reflectance near 633 nm missed the measured one by 4 percentage points in the median, but by 19 to 28 in copper, TiN and AuAl₂, and in an earlier test by 38 in VN."}, "notes": ["The spectrum is that of independent particles, without local fields or spin–orbit coupling. The free electrons' damping isn't calculated, but taken as 0.1 eV. The transitions between bands are smeared by 0.1 eV, and their lifetimes, which would smooth peaks and dips, are left out.", "A reflectance is a flat surface's at normal incidence, and the colour is that of its mirror reflection in daylight. They and ε are means over polarisations. The film is free-standing and has that mean ε, and the sunlight is AM1.5G. The sphere is far smaller than the wavelength, and a value for a range is a mean over photon energy. The dip is the lowest clear local minimum from 390 to 750 nm, and its place is only rough.", "r²SCAN puts the filled d bands of Au too high, so any transitions from them begin too low, in a true metal by some tenths of an eV.", "The lowest plasmon is taken as the first energy at which ε₁ rises through zero with an ε₂ under 2, or under 5 if that zero is sharp. The strongest peak of energy loss can lie far higher. Over 8 eV ε₁ often grazes zero, so the plasmon can be many eV wide, and another zero could have counted. Its energy hasn't been tested against measurement."], "structure": {"cell": {"a": 3.251, "c": 6.805}, "sites": [["Sc", "2g", 0, 0, 0.2357], ["Rh", "1c", 0.5, 0.5, 0], ["Au", "1d", 0.5, 0.5, 0.5]], "relaxed_in": "r²SCAN", "starting_structure": "a calculated one from the Alexandria database"}, "values": {"unscreened_plasma_energy_of_free_electrons_eV": 6.06, "least_unscreened_plasma_energy_over_polarisations_eV": 5.67, "polarisation_of_plasmon_and_onset": "along c", "lowest_plasmon_eV": 11.43, "interband_onset_eV": null, "reflectance_percent": {"450 nm": 28, "550 nm": 37, "633 nm": 53, "650 nm": 55}, "permittivity_at_633_nm": {"ε1": -4.1, "ε2": 7.4}, "dip_in_reflectance": {"wavelength_nm": 470, "reflectance_percent": 27}, "interband_ε2": {"0.5 eV": 31, "0.75 eV": 29, "1 eV": 18, "1.25 eV": 10, "1.5 eV": 8.2, "2 eV": 6.7, "3 eV": 6.3, "5 eV": 10}, "plasmonic_quality_−ε1/ε2_at_633_nm": 0.55, "colour_CIELAB": {"L*": 69, "a*": 11, "b*": 16, "C*": 19}, "sunlight_absorbed_by_an_opaque_piece_percent": 40, "daylight_through_a_10_nm_film_percent": 54, "width_of_hyperbolic_range_eV": 0.0, "absorption_of_a_small_sphere_in_water_um2_per_um3": {"400 to 700 nm": 25, "700 to 1350 nm": 7.3}, "mean_interband_ε2_from_800_to_2500_nm": 18}, "ground_state": {"method": "r²SCAN", "program": "dft", "energy_above_hull_meV_per_atom": 27, "magnetic_order": "none"}, "notes_on_the_results": {"notes": ["The free electrons' plasma energy is 6.06 eV (5.7 across c and 6.7 along c). The plasmon is given for light polarised along c, where the crystal conducts best. That polarisation's ε₁ first rises through zero at 2.44 eV, but with an ε₂ of 3.9 that is too damped to count as a plasmon. With such a loss a zero counts only if its width is under a fifth of its energy, and this one's width is 0.71 eV. The lowest zero that is sharp, or has little loss, is the plasmon at 11.43 eV.", "Up to 8 eV, the mean ε₂ of the transitions between bands has a local peak of 15 at 4.0 eV. For light polarised along c, the ε₂ of the transitions between bands is already over 1 at 0.3 eV, the lowest energy that is looked at, so no onset is given. A clear window, in which it stays under 1 just above the plasmon, is looked for only where the plasmon lies under 5 eV.", "At 633 nm, by axis, ε is −3.0 + 8.3i across c and −6.3 + 5.6i along c. Depending on the polarisation, it reflects 48% across c and 64% along c, a contrast of 16 points.", "Between 0.5 and 5 eV, a small sphere of it in water absorbs with its most prominent peak at 2.19 eV, where its cross-section for each volume is 36 μm² per μm³ and ε is −3.0 + 4.5i for the polarisation that absorbs most. By 5 eV that cross-section has risen further, to 49. The sphere's plasmon needs ε₁ near −3.5 and a small ε₂.", "From 4.45 eV to 5.05 eV, ε₁ is negative for one polarisation and positive for another, and that is the widest of several such stretches. But to count as hyperbolic it has to be larger in size than ε₂ in both, and no such range is 0.05 eV wide. Within that stretch it comes nearest at 4.56 eV, where ε is 0.92 + 10i across c and −4.9 + 18i along c.", "The remaining notes are on the crystal's structure and ground state.", "The crystal's relaxation began in space group Pmmm with 4 atoms in the primitive cell, and ended within 0.03 Å of the higher symmetry of space group P4/mmm."]}, "run_times": {"this_property": ["r²SCAN single point with independent-particle optics (4 atoms, 800 k-points, 400-point k-mesh for the optics, 68 bands, k·p interpolation between the k-points): 50 s on 4 vCPUs (AMD EPYC)."]}}